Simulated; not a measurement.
{"formula": "Ba2VO4", "space_group": "Pnma", "property": "Bader charges", "method": {"name": "r²SCAN+U (U = 1 eV on V), with Bader's analysis of the density", "program": "our DFT code", "known_error": "In our tests on over 100 crystals, our DFT code's and VASP's mean charges of an element differed by 0.01 e in the median, and by about 0.3 e at most, in perchlorates, where our DFT code's match a calculation with all the electrons."}, "notes": ["A Bader charge is not an oxidation state: in a salt it's usually smaller, and in an alloy it also counts how the atoms share the space.", "Our own script averages the atoms' charges, and gives any maximum of the density on a bond between two like atoms of a non-metal or metalloid to those atoms.", "The remaining notes are on the crystal's structure and ground state.", "r²SCAN+U can choose the wrong magnetic order, or give one to a crystal that really has none.", "A U can give moments to a compound with one d electron that really has none, as it does the metal SrVO₃, and VO₂, whose ions really pair."], "caution": "The crystal's structure or ground state is in some doubt; see the notes after the results.", "structure": {"cell": {"a": 7.691, "b": 5.982, "c": 10.444}, "sites": [["Ba", "4c", 0.0007, 0.25, 0.1958], ["Ba", "4c", 0.152, 0.25, 0.5735], ["V", "4c", 0.2175, 0.25, 0.9209], ["O", "4c", 0.3225, 0.25, 0.0767], ["O", "4c", 0.4867, 0.25, 0.589], ["O", "8d", 0.2033, 0.0031, 0.3539]], "relaxed_in": "r²SCAN+U (U = 1 eV on V)", "starting_structure": "a guess, made by putting other elements into another crystal's structure, and relaxing or resizing it with learned potentials"}, "values": {"mean_charges_e": {"Ba": 1.58, "V": 2.01, "O": -1.29}, "mean_basin_volumes_Å3": {"Ba": 24.0, "V": 8.3, "O": 15.9}}, "ground_state": {"method": "r²SCAN+U", "program": "our DFT code", "energy_above_hull_meV_per_atom": 6, "magnetic_order": "ferromagnetic", "kind_of_order_is_decided_in_this_method": false}, "notes_on_the_results": {"notes": ["The remaining notes are on the crystal's structure and ground state.", "The crystal lies 6 meV per atom above another structure of this formula, one from the Materials Project in space group P2_1/c.", "The lowest calculated mixture of competing phases rests on the fitted energy of V, with which that metal's compounds are usually off by 0.1 eV for each of its atoms, and seldom by over 0.3. Alloys and other metal-rich compounds of V are left out in r²SCAN+U, and one of them might lower the mixture.", "The magnetic order is undecided, since the lowest states are too close to rank with confidence.", "The gap depends on the order: in r²SCAN+U and on the same k-points, another state, with opposed spins and no net moment, has a gap that is 0.12 eV wider."]}, "run_times": {"this_property": ["Our DFT code, r²SCAN+U single point with Bader charges (28 atoms, 80 k-points, spin-polarised): 64 s on 16 vCPUs (AMD EPYC)."]}}